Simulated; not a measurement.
{"formula": "PrPt2", "space_group": "Fd-3m", "property": "relaxed structure and ground state", "method": {"name": "LAK", "program": "VASP 6.6.1", "in_general": "The crystal is relaxed with density functional theory in VASP, a plane-wave PAW code, using LAK, a meta-GGA functional, with spin. DFT starts from a learned potential's guess (PET-MAD or PET-OMat) where that lies near the starting structure, and from the starting structure too where the guess goes far. A few collinear magnetic orders are tried wherever a moment survives, and the relaxation keeps the starting symmetry unless such an order lowers it. All this is at 0 K, for perfectly ordered crystals, without zero-point energy, spin–orbit coupling, a Hubbard U or long-range dispersion forces. VASP gives the energies, forces and stresses, and our own optimiser moves the atoms and the cell, with the stress corrected for the finite cutoff.", "caveats": ["Holding 4f in the core can leave false steps in formation energy against La and Lu, which keep it in the valence. We haven't measured them in LAK. A frozen 4f shell overstates the lanthanides' contraction. In our r²SCAN tests against measured cells, insulators' volumes were typically 2% too large with Pr or Nd and 1 to 2% too small with Dy to Tm, against 0.5% too large with Y, La or Lu.", "Our PAW files hold the 4f electrons of Pr in the core, as those of a trivalent ion, so its 4f moments and levels are left out unless a method treats that shell by name."]}, "notes": ["Pr is calculated as trivalent, with its 4f electrons held in the core, so their moment and levels are left out.", "Holding 4f in the core can leave false steps in formation energy against La and Lu, which keep it in the valence. We haven't measured them in LAK. A frozen 4f shell overstates the lanthanides' contraction. In our r²SCAN tests against measured cells, insulators' volumes were typically 2% too large with Pr or Nd and 1 to 2% too small with Dy to Tm, against 0.5% too large with Y, La or Lu."], "values": {"volume_Å3_per_atom": 20.58, "density_g_per_cm3": 14.29, "formation_energy_eV_per_atom": -1.065, "band_gap_eV": 0.0, "magnetic_order_without_4f_moments": "none"}, "structure": {"origin_choice": 2, "cell": {"a": 7.904}, "sites": [["Pr", "8a", 0.125, 0.125, 0.125], ["Pt", "16d", 0.5, 0.5, 0.5]], "relaxed_in": "LAK", "starting_structure": "a measured one from the Crystallography Open Database", "before_relaxation": {"space_group": "Fd-3m", "origin_choice": 2, "cell": {"a": 7.709}, "sites": [["Pr", "8a", 0.125, 0.125, 0.125], ["Pt", "16d", 0.5, 0.5, 0.5]]}}, "measured": ["Measured at an unlisted temperature: a = 7.709 Å (Cryst. Electr. Field Eff. f-Electron Magn., Proc. 4th Int. Conf. 1981, 13, 1982; COD 1538203). The relaxed volume is 7.8% larger."], "notes_on_the_results": {"notes": ["Relaxed PrPt₂: space group Fd-3m, 6 atoms in the primitive cell, 20.58 Å³ per atom, 14.29 g/cm³", "Neighbours: Pr has 12 Pt at 3.28 Å and 4 Pr at 3.42 Å. Pt has 6 Pt at 2.79 Å and 6 Pr at 3.28 Å [icosahedron].", "Formation energy: −1.065 eV per atom, from double hcp Pr (space group P6_3/mmc, with weak antiferromagnetic 5d moments in LAK) and fcc Pt (space group Fm-3m, ferromagnetic in LAK, unlike the real metal).", "Magnetism: no moments. No lower state came from starting with parallel spins. Pr's 4f moment is left out, since its 4f electrons are held in the core.", "Band gap (LAK): none, so it is a metal. Its electrons could fill whole bands, but these overlap the next by at least 0.79 eV. The density of states at the Fermi level, averaged over about 0.1 eV, is 0.26 per eV per atom."]}, "run_times": {"this_calculation": ["The learned potential PET-OMat, first guess at the structure, which DFT may not use (6 atoms): 7 s on 4 vCPUs (Intel Xeon).", "VASP, LAK single point, 4 runs (6 atoms): from 68 s (6×6×6 k-mesh, light settings) to 2.6 min (6×6×6 k-mesh, spin-polarised, light settings) on 4 vCPUs (AMD EPYC), summing to 6.7 min.", "The learned potential PET-OMat, finite-difference Hessian to precondition DFT's relaxation (6 atoms): 10 s on 4 vCPUs (AMD EPYC).", "VASP, LAK relaxation (6 atoms, 6×6×6 k-mesh, 5 steps): 6.8 min on 4 vCPUs (AMD EPYC).", "VASP, LAK single point with band energies (6 atoms, 7×7×7 k-mesh, bands at 233 k-points): 13 min on 4 vCPUs (AMD EPYC).", "Together these used 1.8 vCPU-hours."]}}